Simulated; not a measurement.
{"series": "Crystals in P-62m with 3 La, 3 Mg and 1+2 X in the primitive cell: Hall coefficients", "what_changes": "the element X, and at times its site or the structure's type", "about": "These values are gathered from the members' own records, and the series may have further members that aren't given here. A pair of members is compared in the methods that have both. The methods disagree on it if two put it in opposite orders, each by more than any stated margin, and it's otherwise too close to tell if one is within that margin. Signs are counted likewise. A percentage is null where the mean size is within the margin. Agreement between methods doesn't show that they're right.", "quantities": [{"quantity": "the mean weak-field Hall coefficient at 295 K, for equal mean free paths, in 1e-10 m³/C", "methods_and_checks": ["Plane-wave PAW DFT, on perfect crystals at zero pressure, some of which may really be disordered, or stable only at another pressure or temperature. The main method is r²SCAN. Every method takes the main one's 0 K lattice. The transport is semiclassical, and the scattering isn't calculated: all states are assumed to have equal paths. The mean is a third of the Hall tensor's trace, and is negative for electrons. Our Hall coefficients missed their lab check, which was fixed beforehand for equal paths. In 15 nonmagnetic compounds at room temperature, two of them silicides and none an aluminide, the main method's differed from the measured ones by a median 59%, with one sign wrong, and 5 of 14 elements' signs were wrong too. For equal times the compounds' differed by 57%, with no sign wrong. With the phonons' own scattering they differed by 39%, with no sign wrong, in the 14 that gave a value. Most of the measurements are of films or were read off figures, and three doubtful ones were left out. Other studies of three of our worst misses, which we looked for only afterwards, differ from those used by up to tenfold and lie nearer to ours, so these figures may overstate our errors up to twofold."], "members": [{"member": "LaMgGa (P-62m)", "note": "In HSE06 its Fermi surface is small, so a slight shift of its bands or slight doping could change these values greatly. In r²SCAN its bands' parts of the mean Hall coefficient for equal paths nearly cancel, so unequal scattering could change even its sign. In r²SCAN its ρλ differs 2.2-fold between directions, so a polycrystal's Hall coefficient can lie far from this mean.", "r²SCAN": -36.6, "PBEsol": -28.5, "LAK": -27.6, "HSE06": -32.6, "r²SCAN with spin–orbit coupling": -37.0}, {"member": "LaMgAg (P-62m)", "note": "In HSE06 the program warned of a possible lower state, with a gap or unpaired spins, though true metals can get that warning too. None was searched for.", "r²SCAN": 2.0, "PBEsol": 2.03, "LAK": 1.84, "HSE06": 2.82, "r²SCAN with spin–orbit coupling": 2.0}], "agreement": {"margin": 0.05, "all methods": {"on_each_member's_sign": {"agree": 2, "disagree": 0}, "on_each_pair's_order": {"agree": 1, "disagree": 0}}, "PBEsol against r²SCAN": {"on_each_member's_sign": {"agree": 2, "disagree": 0}, "on_each_pair's_order": {"agree": 1, "disagree": 0}, "mean_difference": 4.07, "mean_absolute_difference_as_percent_of_the_mean_size": 21.1, "mean_absolute_difference_in_changes_between_members_as_percent_of_their_mean_size": 20.9}, "LAK against r²SCAN": {"on_each_member's_sign": {"agree": 2, "disagree": 0}, "on_each_pair's_order": {"agree": 1, "disagree": 0}, "mean_difference": 4.42, "mean_absolute_difference_as_percent_of_the_mean_size": 23.7, "mean_absolute_difference_in_changes_between_members_as_percent_of_their_mean_size": 23.7}, "HSE06 against r²SCAN": {"on_each_member's_sign": {"agree": 2, "disagree": 0}, "on_each_pair's_order": {"agree": 1, "disagree": 0}, "mean_difference": 2.41, "mean_absolute_difference_as_percent_of_the_mean_size": 12.5, "mean_absolute_difference_in_changes_between_members_as_percent_of_their_mean_size": 8.2}, "r²SCAN with spin–orbit coupling against r²SCAN": {"on_each_member's_sign": {"agree": 2, "disagree": 0}, "on_each_pair's_order": {"agree": 1, "disagree": 0}, "mean_difference": -0.2, "mean_absolute_difference_as_percent_of_the_mean_size": 1.0, "mean_absolute_difference_in_changes_between_members_as_percent_of_their_mean_size": 1.0}}}, {"quantity": "the mean weak-field Hall coefficient at 295 K, for equal relaxation times, in 1e-10 m³/C", "methods_and_checks": ["Plane-wave PAW DFT, on perfect crystals at zero pressure, some of which may really be disordered, or stable only at another pressure or temperature. The main method is r²SCAN. Every method takes the main one's 0 K lattice. The transport is semiclassical, and the scattering isn't calculated: all states are assumed to have equal times. The mean is a third of the Hall tensor's trace, and is negative for electrons. Our Hall coefficients missed their lab check, which was fixed beforehand for equal paths. In 15 nonmagnetic compounds at room temperature, two of them silicides and none an aluminide, the main method's differed from the measured ones by a median 59%, with one sign wrong, and 5 of 14 elements' signs were wrong too. For equal times the compounds' differed by 57%, with no sign wrong. With the phonons' own scattering they differed by 39%, with no sign wrong, in the 14 that gave a value. Most of the measurements are of films or were read off figures, and three doubtful ones were left out. Other studies of three of our worst misses, which we looked for only afterwards, differ from those used by up to tenfold and lie nearer to ours, so these figures may overstate our errors up to twofold."], "members": [{"member": "LaMgGa (P-62m)", "note": "In HSE06 its Fermi surface is small, so a slight shift of its bands or slight doping could change these values greatly. In r²SCAN its bands' parts of the mean Hall coefficient for equal paths nearly cancel, so unequal scattering could change even its sign. In r²SCAN its ρλ differs 2.2-fold between directions, so a polycrystal's Hall coefficient can lie far from this mean.", "r²SCAN": -18.1, "PBEsol": -5.51, "LAK": -12.7, "HSE06": -44.4, "r²SCAN with spin–orbit coupling": -15.3}, {"member": "LaMgAg (P-62m)", "note": "In HSE06 the program warned of a possible lower state, with a gap or unpaired spins, though true metals can get that warning too. None was searched for.", "r²SCAN": 3.98, "PBEsol": 3.13, "LAK": 4.06, "HSE06": 4.42, "r²SCAN with spin–orbit coupling": 4.08}], "agreement": {"margin": 0.05, "all methods": {"on_each_member's_sign": {"agree": 2, "disagree": 0}, "on_each_pair's_order": {"agree": 1, "disagree": 0}}, "PBEsol against r²SCAN": {"on_each_member's_sign": {"agree": 2, "disagree": 0}, "on_each_pair's_order": {"agree": 1, "disagree": 0}, "mean_difference": 5.87, "mean_absolute_difference_as_percent_of_the_mean_size": 60.9, "mean_absolute_difference_in_changes_between_members_as_percent_of_their_mean_size": 60.9}, "LAK against r²SCAN": {"on_each_member's_sign": {"agree": 2, "disagree": 0}, "on_each_pair's_order": {"agree": 1, "disagree": 0}, "mean_difference": 2.74, "mean_absolute_difference_as_percent_of_the_mean_size": 24.8, "mean_absolute_difference_in_changes_between_members_as_percent_of_their_mean_size": 24.1}, "HSE06 against r²SCAN": {"on_each_member's_sign": {"agree": 2, "disagree": 0}, "on_each_pair's_order": {"agree": 1, "disagree": 0}, "mean_difference": -12.9, "mean_absolute_difference_as_percent_of_the_mean_size": 121.1, "mean_absolute_difference_in_changes_between_members_as_percent_of_their_mean_size": 121.1}, "r²SCAN with spin–orbit coupling against r²SCAN": {"on_each_member's_sign": {"agree": 2, "disagree": 0}, "on_each_pair's_order": {"agree": 1, "disagree": 0}, "mean_difference": 1.45, "mean_absolute_difference_as_percent_of_the_mean_size": 13.1, "mean_absolute_difference_in_changes_between_members_as_percent_of_their_mean_size": 12.2}}}, {"quantity": "the transverse magnetoresistance at 295 K, in 10 T and for a path of 10 nm, in %", "methods_and_checks": ["Plane-wave PAW DFT, on perfect crystals at zero pressure, some of which may really be disordered, or stable only at another pressure or temperature. The main method is r²SCAN. Every method takes the main one's 0 K lattice. The transport is semiclassical, and the scattering isn't calculated: all states are assumed to have equal paths. It's a mean over three axes at right angles, and has no lab check."], "members": [{"member": "LaMgGa (P-62m)", "note": "In HSE06 its Fermi surface is small, so a slight shift of its bands or slight doping could change these values greatly.", "r²SCAN": 3.4, "PBEsol": 2.9, "LAK": 3.8, "HSE06": 5.5, "r²SCAN with spin–orbit coupling": 3.6}, {"member": "LaMgAg (P-62m)", "note": "In HSE06 the program warned of a possible lower state, with a gap or unpaired spins, though true metals can get that warning too. None was searched for.", "r²SCAN": 2.2, "PBEsol": 2.2, "LAK": 2.2, "HSE06": 2.1, "r²SCAN with spin–orbit coupling": 2.0}], "agreement": {"margin": 0.01, "all methods": {"on_each_member's_sign": {"agree": 2, "disagree": 0}, "on_each_pair's_order": {"agree": 1, "disagree": 0}}, "PBEsol against r²SCAN": {"on_each_member's_sign": {"agree": 2, "disagree": 0}, "on_each_pair's_order": {"agree": 1, "disagree": 0}, "mean_difference": -0.25, "mean_absolute_difference_as_percent_of_the_mean_size": 8.9, "mean_absolute_difference_in_changes_between_members_as_percent_of_their_mean_size": 41.7}, "LAK against r²SCAN": {"on_each_member's_sign": {"agree": 2, "disagree": 0}, "on_each_pair's_order": {"agree": 1, "disagree": 0}, "mean_difference": 0.2, "mean_absolute_difference_as_percent_of_the_mean_size": 7.1, "mean_absolute_difference_in_changes_between_members_as_percent_of_their_mean_size": 33.3}, "HSE06 against r²SCAN": {"on_each_member's_sign": {"agree": 2, "disagree": 0}, "on_each_pair's_order": {"agree": 1, "disagree": 0}, "mean_difference": 1.0, "mean_absolute_difference_as_percent_of_the_mean_size": 39.3, "mean_absolute_difference_in_changes_between_members_as_percent_of_their_mean_size": 183.3}, "r²SCAN with spin–orbit coupling against r²SCAN": {"on_each_member's_sign": {"agree": 2, "disagree": 0}, "on_each_pair's_order": {"agree": 1, "disagree": 0}, "mean_difference": 0.0, "mean_absolute_difference_as_percent_of_the_mean_size": 7.1, "mean_absolute_difference_in_changes_between_members_as_percent_of_their_mean_size": 33.3}}}]}